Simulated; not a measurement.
{"formula": "Sr12Al14O33", "space_group": "I-4", "property": "relaxed structure and formation energy", "method": {"name": "r²SCAN", "program": "dft", "known_error": "On oxides and halides in our tests, it missed measured formation enthalpies by 0.07 eV per atom and volumes by 1% on average. Its competing phases and elements may have used any of our builds. Put on one zero, their energies agreed within 0.13 meV per atom in nine of ten, but about one magnetic run in fifty ended in another state."}, "notes": ["The hull is built from a list of measured and predicted phases of these elements, in the same method. Most of those were relaxed by a learned potential and then loosely by DFT, which in a few left the potential's cell as it was.", "A label such as Sr1 counts that element's sites, in the structure's order.", "The formation energy is relative to fcc Sr (ferromagnetic in r²SCAN, unlike the real metal; the moments lower that metal by about 8 meV per Sr atom), fcc Al and O₂ molecules.", "Our list of phases has no other structure of this formula, so none was compared.", "The relaxed crystal is itself among the listed phases, one from the Materials Project.", "The gap in r²SCAN is typically 20 to 30% too narrow, by our tests."], "caution": "Some of these results are doubtful; see the notes after them.", "values": {"formation_energy_eV_per_atom": -3.263, "energy_above_hull_meV_per_atom": 18, "cohesive_energy_eV_per_atom": 6.07, "band_gap_eV": 1.94, "gap_is_direct": true, "least_direct_gap_eV": 1.94, "density_g_per_cm3": 3.48, "volume_Å3_per_atom": 15.84, "magnetic_order": "none", "dimensions_of_bonding": 3, "is_polar": false, "nearest_neighbours_Å": {"Al–O": 1.72, "Sr–O": 2.27}, "neighbours": {"Sr1": "7 O (5 at 2.27 to 2.61 and 2 at 3.21 Å) [2 more O at 3.52 Å]", "Sr2, Sr3 and Sr4": "6 O at 2.41 to 2.66 Å [more O from 3.45 Å]", "Al1, Al2, Al3, Al4 and Al5": "4 O at 1.72 to 1.78 Å [AlO₄ tetrahedron, angles 100 to 118°]", "O1": "2 Sr at 2.27 Å (180° apart)", "O2, O3, O5, O8 and O9": "2 Al at 1.75 to 1.78 Å (139 to 147° apart) and 2 Sr at 2.52 to 2.66 Å", "O4": "2 Al at 1.75 and 1.76 Å (150° apart) and 2 Sr at 2.53 and 3.21 Å", "O6 and O7": "1 Al at 1.72 to 1.73 Å and 3 Sr at 2.41 to 2.54 Å"}, "shortest_distances_of_other_pairs_Å": {"Sr–Al": 3.24, "Al–Al": 3.32, "Sr–Sr": 3.52}, "lowest_mixture_of_other_formulas": [{"formula": "Sr3Al4O9", "space_group": "P-1", "share_of_atoms": 0.838, "formation_energy_eV_per_atom": -3.296, "structure_is_by_analogy": true}, {"formula": "Sr10Al6O19", "space_group": "C2/c", "share_of_atoms": 0.162, "formation_energy_eV_per_atom": -3.199, "structure_is_from": "the Materials Project"}], "energy_above_that_mixture_meV_per_atom": 18}, "structure": {"cell": {"a": 12.345, "c": 12.265}, "sites": [["Sr", "4e", 0, 0, 0.3147], ["Sr", "4f", 0, 0.5, 0.5199], ["Sr", "8g", 0.1054, 0.2427, 0.1176], ["Sr", "8g", 0.1392, 0.7598, 0.6214], ["Al", "2a", 0, 0, 0], ["Al", "2c", 0, 0.5, 0.25], ["Al", "8g", 0.0127, 0.766, 0.8553], ["Al", "8g", 0.0187, 0.7299, 0.3889], ["Al", "8g", 0.1269, 0.2514, 0.6236], ["O", "2b", 0, 0, 0.5], ["O", "8g", 0.0366, 0.2044, 0.7231], ["O", "8g", 0.0415, 0.2977, 0.5182], ["O", "8g", 0.0412, 0.8902, 0.9193], ["O", "8g", 0.0513, 0.598, 0.34], ["O", "8g", 0.0701, 0.3182, 0.9314], ["O", "8g", 0.0631, 0.1957, 0.3035], ["O", "8g", 0.1439, 0.7114, 0.8285], ["O", "8g", 0.1511, 0.7805, 0.4169]], "relaxed_in": "r²SCAN", "before_relaxation": {"source": "a calculated one from the Materials Project", "space_group": "I-4", "cell": {"a": 12.466, "c": 12.392}, "sites": [["Sr", "4e", 0, 0, 0.3171], ["Sr", "4f", 0, 0.5, 0.5197], ["Sr", "8g", 0.1053, 0.2457, 0.1221], ["Sr", "8g", 0.1402, 0.755, 0.6227], ["Al", "2a", 0, 0, 0], ["Al", "2c", 0, 0.5, 0.25], ["Al", "8g", 0.0154, 0.7682, 0.8571], ["Al", "8g", 0.0173, 0.7308, 0.3919], ["Al", "8g", 0.1263, 0.2503, 0.6253], ["O", "2b", 0, 0, 0.5], ["O", "8g", 0.037, 0.2032, 0.7259], ["O", "8g", 0.0386, 0.2985, 0.5226], ["O", "8g", 0.0474, 0.8927, 0.9192], ["O", "8g", 0.0482, 0.5993, 0.3401], ["O", "8g", 0.0661, 0.316, 0.9349], ["O", "8g", 0.0668, 0.196, 0.3082], ["O", "8g", 0.1455, 0.7118, 0.8272], ["O", "8g", 0.1505, 0.781, 0.4173]]}}, "notes_on_the_results": {"notes": ["A learned potential took the relaxation's first steps, and DFT finished it. Its relaxation looked for no distortion of lower symmetry, except any that an order of spins or orbitals brings. A separate calculation of its harmonic phonons, in the same method, gave an imaginary mode. That may mean that the crystal would distort at 0 K. These values are for the structure as given.", "Through its 7 O, Sr1 shares edges with 4 Sr and 3 Al, and corners with 1 Sr and 4 Al. Through their 6 O, Sr2 to Sr4 each share edges with 4 Sr and 3 Al, and corners with 4 Al. Through their 4 O, Al1, Al2 and Al5 each share edges with 2 Sr, and corners with 4 Sr and 4 Al (Al–O–Al 139 to 150°). Through their 4 O, Al3 and Al4 each share edges with 3 Sr, and corners with 3 Sr and 3 Al (Al–O–Al 139 to 150°).", "No moments survive from a start with parallel spins.", "The band gap is direct, at Γ."]}, "run_times": {"relaxation_and_ground_state": ["The learned potential PET-MAD, first guess at the structure, which DFT may not use (59 atoms): 34 s on 4 vCPUs (AMD EPYC).", "r²SCAN single point, 2 runs (59 atoms): 23 s (16 k-points, spin-polarised) and 24 s (45 k-points) on 16 vCPUs (AMD EPYC).", "r²SCAN relaxation (59 atoms, 16 k-points, 5 steps): 23 s on 16 vCPUs (AMD EPYC).", "r²SCAN single point with band energies, 2 runs (59 atoms, 16 k-points): 14 s (bands at 3 k-points) and 24 s (bands at 14 k-points) on 16 vCPUs (AMD EPYC).", "Together these used 31 vCPU-minutes."]}}